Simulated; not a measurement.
{"formula": "InGa14Bi", "space_group": "Amm2", "property": "electric field gradients and quadrupole couplings", "method": {"name": "r²SCAN", "program": "dft", "known_error": "In our tests on 74 crystals, 83 quadrupole couplings of various elements lay typically 10% from the measured ones, and within 25% four times in five, though small ones can be far off."}, "notes": ["The gradients are for atoms at rest. Vzz is the tensor's principal value of largest size. A coupling is the size of eQVzz/h, for the isotope's tabulated quadrupole moment Q (Stone, IAEA, INDC(NDS)-0833, 2021, and for Bi arXiv:2503.19488). A site's number counts its element's sites in the structure's order. The gradients are calculated with harder PAW data than usual, which can change the gradients at elements other than Bi by about a tenth.", "Spin–orbit coupling is left out, which can move the gradients at and beside In and Bi. In our tests it moved some heavy elements' by next to nothing, and Bi's in Bi₂Se₃ by over half."], "caution": "Some of these results are doubtful; see the notes after them.", "structure": {"cell": {"a": 7.625, "b": 7.761, "c": 10.935}, "sites": [["In", "2a", 0, 0, 0], ["Ga", "2b", 0.5, 0, 0.0714], ["Ga", "2b", 0.5, 0, 0.5866], ["Ga", "4c", 0.2995, 0, 0.7943], ["Ga", "4c", 0.3138, 0, 0.282], ["Ga", "4d", 0, 0.202, 0.7652], ["Ga", "4e", 0.5, 0.2523, 0.9062], ["Ga", "8f", 0.2512, 0.2466, 0.5987], ["Bi", "2a", 0, 0, 0.4345]], "relaxed_in": "r²SCAN", "starting_structure": "a calculated one from the Alexandria database"}, "values": {"sites": {"In": {"Vzz_1e21_V_per_m2": 3.38, "asymmetry": 0.36, "isotope": "115In", "quadrupole_coupling_size_MHz": 63.2, "highest_NQR_line_MHz": 10.4}, "Ga1": {"Vzz_1e21_V_per_m2": -3.37, "asymmetry": 0.28, "isotope": "69Ga", "quadrupole_coupling_size_MHz": 13.9, "highest_NQR_line_MHz": 7.06}, "Ga2": {"Vzz_1e21_V_per_m2": 2.69, "asymmetry": 0.06, "isotope": "69Ga", "quadrupole_coupling_size_MHz": 11.1, "highest_NQR_line_MHz": 5.55}, "Ga3": {"Vzz_1e21_V_per_m2": 1.68, "asymmetry": 0.51, "isotope": "69Ga", "quadrupole_coupling_size_MHz": 6.94, "highest_NQR_line_MHz": 3.62}, "Ga4": {"Vzz_1e21_V_per_m2": -2.28, "asymmetry": 0.92, "isotope": "69Ga", "quadrupole_coupling_size_MHz": 9.44, "highest_NQR_line_MHz": 5.34}, "Ga5": {"Vzz_1e21_V_per_m2": 3.24, "asymmetry": 0.43, "isotope": "69Ga", "quadrupole_coupling_size_MHz": 13.4, "highest_NQR_line_MHz": 6.9}, "Ga6": {"Vzz_1e21_V_per_m2": -2.93, "asymmetry": 0.29, "isotope": "69Ga", "quadrupole_coupling_size_MHz": 12.1, "highest_NQR_line_MHz": 6.14}, "Ga7": {"Vzz_1e21_V_per_m2": 4.8, "asymmetry": 0.76, "isotope": "69Ga", "quadrupole_coupling_size_MHz": 19.8, "highest_NQR_line_MHz": 10.8}, "Bi": {"Vzz_1e21_V_per_m2": 6.02, "asymmetry": 0.39, "Vzz_axis": "along b", "isotope": "209Bi", "quadrupole_coupling_size_MHz": 61.4, "highest_NQR_line_MHz": 10.1}}}, "ground_state": {"method": "r²SCAN", "program": "dft", "energy_above_hull_meV_per_atom": 137, "magnetic_order": "none"}, "notes_on_the_results": {"notes": ["At Bi, a coarser mesh of k-points changes the gradient by 22%.", "By Löwdin's projections, Bi's p orbital along the axis of Vzz holds 0.96 electrons, and the two across it 0.99 each on average. These counts move charge from anions to cations, so they compare only between sites with like neighbours, and to about 0.03 electron. In our tests an imbalance of under 0.2 electron followed the gradient poorly.", "At In, Ga1, Ga2, Ga3, Ga4, Ga5, Ga6 and Ga7, a coarser mesh of k-points may change the gradient by up to a quarter, or by 0.04 × 10²¹ V/m² where it is small.", "Where the asymmetry is near 1, Vzz's sign and axis say little.", "The remaining notes are on the crystal's structure and ground state.", "The crystal's relaxation moved far from the starting structure."]}, "run_times": {"this_property": ["r²SCAN single point with electric field gradients, 2 runs (16 atoms, 800 eV cutoff): 58 s (300 k-points) and 2.4 min (576 k-points) on 16 vCPUs (AMD EPYC).", "r²SCAN single point (16 atoms, 300 k-points): 43 s on 16 vCPUs (Intel Xeon).", "Together these used 66 vCPU-minutes."]}}